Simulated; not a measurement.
{"formula": "(NH4)2VOF4", "space_group": "Pna2_1", "property": "refractive index and optical absorption", "method": {"name": "r²SCAN+U+rVV10 by independent particles, moved to HSE06's gap, without excitons, local fields, phonons or spin–orbit coupling", "program": "dft", "known_error": "We have no test on magnets, and in our tests on 54 other crystals with direct gaps over 1.2 eV, it missed the refractive index measured below the gap by 3% on average."}, "notes": ["In a magnet one shift for all transitions is crude, and those within an ion's own shell, which colour many such crystals, are missing. Local fields would lower the index and the absorption most for light polarised perpendicular to its chains.", "The onsets share the error of HSE06's gap. In our tests on seven magnetic oxides of Ti or V, HSE06's gap was 0.9 to 2.2 eV wider than the measured one.", "Coordinates of k are in the reciprocal axes of the conventional cell.", "The remaining notes are on the crystal's structure and ground state.", "r²SCAN+U+rVV10 can choose the wrong magnetic order, or give one to a crystal that really has none.", "A U can give moments to a compound with one d electron that really has none, as it does the metal SrVO₃, and VO₂, whose ions really pair."], "caution": "The crystal's structure or ground state is in some doubt; see the notes after the results.", "structure": {"cell": {"a": 7.562, "b": 11.701, "c": 5.7}, "sites": [["N", "4a", 0.0079, 0.233, 0], ["N", "4a", 0.1599, 0.4103, 0.4927], ["H", "4a", 0.0259, 0.7784, 0.6734], ["H", "4a", 0.0384, 0.1555, 0.9281], ["H", "4a", 0.0483, 0.3685, 0.5475], ["H", "4a", 0.092, 0.7282, 0.4069], ["H", "4a", 0.1138, 0.2876, -0.0068], ["H", "4a", 0.1531, 0.4236, 0.3149], ["H", "4a", 0.1735, 0.488, 0.5783], ["H", "4a", 0.2286, 0.8621, 1.0232], ["V", "4a", 0.1683, 0.0709, 0.5145], ["O", "4a", 0.2006, 0.6333, 0.1984], ["F", "4a", -0.0028, 0.1898, 0.4701], ["F", "4a", 0.0055, 1.0112, 0.7554], ["F", "4a", 0.2118, 0.6107, 0.7331], ["F", "4a", 0.221, 0.4229, 1.0037]], "relaxed_in": "r²SCAN+U+rVV10 (U = 1 eV on V)", "starting_structure": "a calculated one from the Materials Project"}, "values": {"refractive_index_at_long_wavelengths": 1.58, "electronic_permittivity": 2.48, "refractive_index_at_589_nm": 1.59, "refractive_index_at_589_nm_by_polarisation": {"along a": 1.59, "along b": 1.56, "along c": 1.61}, "birefringence_at_long_wavelengths": 0.046, "birefringence_at_589_nm": 0.05, "abbe_number": 53, "onset_of_direct_absorption_at_1_per_μm_eV": 4.28, "onset_above_band_gap_eV": 0.18, "onset_of_direct_absorption_at_10_per_μm_eV": 6.63, "direct_absorption_at_589_nm_per_μm": 0, "efficiency_of_an_ideal_solar_cell_0.5_μm_thick_by_direct_absorption_percent": 0.0}, "ground_state": {"method": "r²SCAN+U+rVV10", "program": "dft", "energy_above_hull_meV_per_atom": 8, "magnetic_order": "ferromagnetic", "kind_of_order_is_decided_in_this_method": false}, "notes_on_the_results": {"notes": ["Every transition is moved up by 1.83 eV, which makes the least direct gap 4.10 eV, as in HSE06. That is also its band gap.", "The transition across r²SCAN+U+rVV10's least direct gap, at the zone-boundary point k = (0.5, 0.5, 0), is forbidden or nearly so: its Kane energy 2|p|²/m is under 0.01 eV. The first transition at that point whose mean Kane energy is 1 eV or more lies 3.00 eV higher.", "The polarisations' onsets lie close together: their spread, from where one reaches 1 per μm to where all do, is 0.02 eV.", "Up to 11 eV, the mean ε₂, smoothed, has 5 peaks, of which the lowest in energy and the most prominent are 0.13 at 4.4 eV, 1.9 at 7.0 eV, 2.2 at 7.9 eV and 3.1 at 9.3 eV.", "The remaining notes are on the crystal's structure and ground state.", "The magnetic order is undecided, since the lowest states are too close to rank with confidence."]}, "run_times": {"this_property": ["HSE06 single point with band energies (64 atoms, 18 k-points, bands at 6 k-points, spin-polarised): 2.9 min on 16 vCPUs (AMD EPYC).", "r²SCAN+U+rVV10 single point with independent-particle optics, 2 runs (64 atoms, 80 k-points, spin-polarised): 2.9 min (1 k-point for the optics, 99 empty bands) and 30 min (156 empty bands) on 16 vCPUs (AMD EPYC).", "Together these used 9.6 vCPU-hours."]}}